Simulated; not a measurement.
{"formula": "MnTi(PO4)2", "space_group": "R3", "property": "band gap", "method": {"name": "HSE06, without phonons or spin–orbit coupling", "program": "dft", "known_error": "In our tests on 44 magnetic insulators of 3d metals, HSE06 missed the measured gap, mostly an edge of absorption, by 0.7 eV on average, and was usually too wide."}, "notes": ["The least direct gap is taken within one spin.", "Coordinates of k are in the reciprocal axes of the conventional cell.", "The remaining notes are on the crystal's structure and ground state.", "r²SCAN+U can choose the wrong magnetic order, or give one to a crystal that really has none."], "caution": "The crystal's structure or ground state is in some doubt; see the notes after the results.", "structure": {"cell": {"a": 8.612, "c": 20.984}, "sites": [["Mn", "3a", 0, 0, 0], ["Mn", "3a", 0, 0, 0.142], ["Mn", "3a", 0, 0, 0.498], ["Ti", "3a", 0, 0, 0.349], ["Ti", "3a", 0, 0, 0.6437], ["Ti", "3a", 0, 0, 0.8526], ["P", "9b", 0.0351, 0.3673, 0.9118], ["P", "9b", 0.0454, 0.6735, 0.413], ["O", "9b", 0.0124, 0.2201, 0.1837], ["O", "9b", 0.0262, 0.1838, 0.919], ["O", "9b", 0.0192, 0.8382, 0.4186], ["O", "9b", 0.1458, 0.4789, 0.9704], ["O", "9b", 0.1456, 0.6717, 0.4739], ["O", "9b", 0.1691, 0.7027, 0.3562], ["O", "9b", 0.1638, 0.7, 0.7352], ["O", "9b", 0.1571, 0.4946, 0.2472]], "relaxed_in": "r²SCAN+U (U = 1.7 eV on Mn and 1.4 eV on Ti)", "starting_structure": "a calculated one from the Materials Project"}, "values": {"band_gap_eV": 2.25, "gap_type": "indirect, but nearly direct", "valence_top_at": "zone-boundary point k = (0.5, 0, 0.5)", "conduction_bottom_at": "Γ", "least_direct_gap_eV": 2.27, "least_direct_gap_at": "zone-boundary point k = (0.5, 0, 0.5)", "sizes_of_the_largest_moments_within_atomic_spheres_μB": {"Mn": 4.37}}, "ground_state": {"method": "r²SCAN+U", "program": "dft", "energy_above_hull_meV_per_atom": 14, "band_gap_eV": 1.26, "magnetic_order": "ferrimagnetic", "kind_of_order_is_decided_in_this_method": false}, "notes_on_the_results": {"notes": ["Both edges belong to the minority spin.", "The remaining notes are on the crystal's structure and ground state.", "The magnetic order is undecided, since the lowest states are too close to rank with confidence."]}, "run_times": {"this_property": ["HSE06 single point with band energies (36 atoms, 16 k-points, bands at 3 k-points, spin-polarised): 2.4 min on 16 vCPUs (AMD EPYC)."]}}